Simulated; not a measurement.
{"formula": "SrCa2TeO6", "space_group": "P2_1/c", "property": "electric field gradients and quadrupole couplings", "method": {"name": "r²SCAN", "program": "dft", "known_error": "In our tests on 74 crystals, 83 quadrupole couplings of various elements lay typically 10% from the measured ones, and within 25% four times in five, though small ones can be far off."}, "notes": ["The gradients are for atoms at rest. Vzz is the tensor's principal value of largest size. A coupling is the size of eQVzz/h, for the isotope's tabulated quadrupole moment Q (Stone, IAEA, INDC(NDS)-0833, 2021). A site's number counts its element's sites in the structure's order.", "Spin–orbit coupling is left out, which can move the gradients at and beside Te. In our tests it moved some heavy elements' by next to nothing, and Bi's in Bi₂Se₃ by over half.", "The remaining notes are on the crystal's structure and ground state.", "The gap in r²SCAN is typically 20 to 30% too narrow, by our tests."], "caution": "Some of these results are doubtful; see the notes after them.", "structure": {"cell": {"a": 5.635, "b": 5.996, "c": 9.874, "beta": 123.79}, "sites": [["Sr", "2a", 0, 0, 0], ["Ca", "4e", 0.2191, 0.0453, 0.731], ["Te", "2d", 0.5, 0, 0.5], ["O", "4e", 0.1774, 0.1635, 0.4638], ["O", "4e", 0.2505, 0.7403, 0.4053], ["O", "4e", 0.4102, 0.0897, 0.2875]], "relaxed_in": "r²SCAN", "starting_structure": "a calculated one from the Alexandria database"}, "values": {"sites": {"Sr": {"Vzz_1e21_V_per_m2": -9.02, "asymmetry": 0.5, "isotope": "87Sr", "quadrupole_coupling_size_MHz": 66.5, "highest_NQR_line_MHz": 10.9}, "Ca": {"Vzz_1e21_V_per_m2": -3.21, "asymmetry": 0.87, "isotope": "43Ca", "quadrupole_coupling_size_MHz": 3.16, "highest_NQR_line_MHz": 0.623}, "Te": {"Vzz_1e21_V_per_m2": -2.29, "asymmetry": 0.81}, "O1": {"Vzz_1e21_V_per_m2": 9.96, "asymmetry": 0.21, "Vzz_axis": "towards a neighbouring Te", "isotope": "17O", "quadrupole_coupling_size_MHz": 6.16, "highest_NQR_line_MHz": 1.83}, "O2": {"Vzz_1e21_V_per_m2": 10.5, "asymmetry": 0.19, "Vzz_axis": "towards a neighbouring Te", "isotope": "17O", "quadrupole_coupling_size_MHz": 6.47, "highest_NQR_line_MHz": 1.93}, "O3": {"Vzz_1e21_V_per_m2": 10.3, "asymmetry": 0.06, "Vzz_axis": "towards a neighbouring Te", "isotope": "17O", "quadrupole_coupling_size_MHz": 6.39, "highest_NQR_line_MHz": 1.92}}}, "ground_state": {"method": "r²SCAN", "program": "dft", "energy_above_hull_meV_per_atom": 61, "magnetic_order": "none"}, "notes_on_the_results": {"notes": ["By Löwdin's projections, O1's p orbital along the axis of Vzz holds 1.51 electrons, and the two across it 1.78 each on average; O2's p orbital along the axis of Vzz holds 1.51 electrons, and the two across it 1.79 each on average; O3's p orbital along the axis of Vzz holds 1.51 electrons, and the two across it 1.78 each on average. These counts move charge from anions to cations, so they compare only between sites with like neighbours, and to about 0.03 electron. In our tests such counts followed large changes of a gradient, but not always those of about 10%.", "Where the asymmetry is near 1, Vzz's sign and axis say little."]}, "run_times": {"this_property": ["r²SCAN single point with electric field gradients (20 atoms, 140 k-points): 9 s on 16 vCPUs (AMD EPYC).", "r²SCAN single point (20 atoms, 140 k-points): 15 s on 16 vCPUs (AMD EPYC).", "Together these used 6.4 vCPU-minutes."]}}